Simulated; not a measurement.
{"formula": "Na2SrMnCl6", "space_group": "R3", "property": "effective masses", "method": {"name": "r²SCAN+U+rVV10 without spin–orbit coupling or phonons, as the bare bands' conductivity masses, averaged over each edge's carriers at 300 K", "program": "The DFT code and BoltzTraP2 26.3.1"}, "notes": ["A carrier's mass is the harmonic mean over directions.", "The distance to the next band is the least at one k-point, among the states within 0.1 eV of the edge.", "A density-of-states mass is that of one band with both spins which would hold as many carriers.", "The moments are held in their order, which a real crystal may have lost at 300 K. Another order, even of nearly the same energy, can halve or double a heavy mass.", "These masses can depend strongly on the U, and with the same U two codes differed by a quarter in one of our tests. Real carriers in such a crystal may hop as small polarons, which are left out.", "Coordinates of k are in the reciprocal axes of the conventional cell.", "The remaining notes are on the crystal's structure and ground state.", "In our tests on five chlorides and bromides, the gap in r²SCAN with a U was up to 1.5 eV too narrow.", "r²SCAN+U+rVV10 can choose the wrong magnetic order, or give one to a crystal that really has none."], "caution": "Some of these results are doubtful; see the notes after them.", "values": {"electron_mass_mₑ": 13, "electron_masses_by_direction_mₑ": {"in the ab plane": 13, "along c": 16}, "electron_density_of_states_mass_mₑ": 4.6, "effective_density_of_conduction_states_at_300_K_per_cm3": 2.5e+20, "conduction_bottom_at": "Γ", "distance_to_the_next_conduction_band_of_its_spin_eV": 0.01, "distance_to_the_conduction_bottom_of_the_other_spin_eV": 0.06, "hole_mass_mₑ": 9.4, "hole_masses_by_direction_mₑ": {"in the ab plane": 10, "along c": 8.2}, "hole_density_of_states_mass_mₑ": 11, "effective_density_of_valence_states_at_300_K_per_cm3": 9.5e+20, "valence_top_at": "zone-boundary point k = (0.5, 0, 0.5)", "distance_to_the_next_valence_band_of_its_spin_eV": 0.0, "distance_to_the_valence_top_of_the_other_spin_eV": 0.81}, "structure": {"cell": {"a": 6.886, "c": 18.507}, "sites": [["Na", "3a", 0, 0, 0], ["Na", "3a", 0, 0, 0.4933], ["Sr", "3a", 0, 0, 0.1989], ["Mn", "3a", 0, 0, 0.6928], ["Cl", "9b", 0.0047, 0.3638, 0.4298], ["Cl", "9b", 0.0401, 0.6588, 0.2704]], "relaxed_in": "r²SCAN+U+rVV10 (U = 1.7 eV on Mn)", "starting_structure": "a calculated one from the Alexandria database"}, "ground_state": {"method": "r²SCAN+U+rVV10", "program": "dft", "energy_above_hull_meV_per_atom": 46, "magnetic_order": "ferromagnetic", "kind_of_order_is_decided_in_this_method": false}, "notes_on_the_results": {"notes": ["The remaining notes are on the crystal's structure and ground state.", "The magnetic order is undecided, since the lowest states are too close to rank with confidence.", "The gap depends on the order: in r²SCAN+U+rVV10 and on the same k-points, another state, with opposed spins and no net moment, has a gap that is 0.12 eV wider."], "on_the_method": {"known_error": "We have no test on magnets or on bands as narrow as its electrons' and holes', whose masses depend strongly on the functional and the U, and whose real carriers often hop as small polarons."}}, "run_times": {"this_property": ["r²SCAN+U+rVV10 single point with band energies, 6 runs (10 atoms, 196 k-points, spin-polarised): from 10 s (bands at 3 k-points) to 56 s (bands at 279 k-points) on 16 vCPUs (Intel Xeon), summing to 3.2 min.", "BoltzTraP2, band interpolation and Boltzmann transport (10 atoms, 7 bands, 364 irreducible k-points): 18 s on 4 vCPUs (Intel Xeon).", "Together these used 53 vCPU-minutes."]}}